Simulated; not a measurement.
{"formula": "La2Pt4Ga5", "space_group": "Fmmm", "property": "plasma frequency and Fermi velocity", "method": {"name": "r²SCAN", "program": "The DFT code and BoltzTraP2 26.3.1", "known_error": "In our tests on 28 metals, its plasma frequencies missed the measured ones by 13% in the median and were mostly too high, most of all in the magnets Fe and FeSn, at 1.7 and 2.6 times the measured."}, "notes": ["BoltzTraP2 interpolated the bands from 1151 irreducible k-points. The sums over the Fermi surface are at 300 K, without spin–orbit coupling. The plasma frequency is Drude's, unscreened. All electrons are taken to have one mean free path λ, which isn't calculated. Correlations that make electrons heavier are left out."], "structure": {"cell": {"a": 5.573, "b": 9.642, "c": 15.871}, "sites": [["La", "8i", 0, 0, 0.3628], ["Pt", "16m", 0, 0.1534, 0.1321], ["Ga", "4a", 0, 0, 0], ["Ga", "8e", 0.25, 0.25, 0], ["Ga", "8f", 0.25, 0.25, 0.25]], "relaxed_in": "r²SCAN", "starting_structure": "a calculated one from the Alexandria database"}, "values": {"plasma_frequency_eV": 3.75, "rms_fermi_velocity_1e5_m_per_s": 5.72, "resistivity_times_mean_free_path_1e-16_ohm_m2": 21.4, "lowest_plasma_frequency_eV": 2.39, "highest_plasma_frequency_eV": 4.33, "resistivity_times_mean_free_path_along_best_axis_1e-16_ohm_m2": 16.9, "resistivity_times_mean_free_path_along_worst_axis_1e-16_ohm_m2": 43.8}, "ground_state": {"method": "r²SCAN", "program": "dft", "energy_above_hull_meV_per_atom": 83, "magnetic_order": "none"}, "notes_on_the_results": {"notes": ["The plasma frequency is 4.33 eV along a, 4.21 along b and 2.39 along c, with a root mean square of 3.75. On their own k-mesh, these sums have 0.32 states per eV and atom at the Fermi level.", "The resistivity times λ is 16.9 × 10⁻¹⁶ Ω m² along b, 17.1 along a and 43.8 along c, with a harmonic mean of 21.4."]}, "run_times": {"this_property": ["r²SCAN single point with band energies, 7 runs (11 atoms, 245 k-points): from 11 s (bands at 72 k-points) to 44 s (bands at 1,151 k-points) on 16 vCPUs, summing to 2.9 min.", "BoltzTraP2, band interpolation and Boltzmann transport, 4 runs (11 atoms, 5 bands): from 6 s (72 irreducible k-points) to 9 s (1,151 irreducible k-points) on 4 vCPUs (AMD EPYC), summing to 27 s.", "Together these used 48 vCPU-minutes."]}}